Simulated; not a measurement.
{"formula": "BaAl2Sb2O7", "space_group": "R32", "property": "Raman spectrum", "method": {"name": "harmonic modes at Γ, from force constants, Born charges and Raman tensors by perturbation theory in r²SCAN, with Placzek's formula for a powder's areas at 532 nm and 300 K, off resonance", "program": "The DFT code, with our own scripts for the modes, their symmetries and their areas", "known_error": "In our tests on 40 insulators, half of 110 measured Raman lines were met within 1.4%, and nine in ten within 7%; the line of largest area was the one that is measured strongest in 8 of 10 crystals (whose spectra we took from memory), and no efficiency was set against a measured one."}, "notes": ["Strongest means of largest area. Widths aren't calculated, and a narrow line may stand taller.", "Only a few kinds of bond are examined in naming a mode's motion, so it may also stretch others.", "The values leave out spin–orbit coupling.", "The remaining notes are on the crystal's structure and ground state.", "The gap in r²SCAN is typically 20 to 30% too narrow, by our tests."], "caution": "Some of these results are doubtful; see the notes after them.", "structure": {"cell": {"a": 5.461, "c": 24.014}, "sites": [["Ba", "3a", 0, 0, 0], ["Al", "6c", 0, 0, 0.4286], ["Sb", "6c", 0, 0, 0.2205], ["O", "3b", 0, 0, 0.5], ["O", "18f", -0.0001, 0.5899, 0.0691]], "relaxed_in": "r²SCAN", "starting_structure": "a calculated one from the Materials Project"}, "values": {"lines_allowed_by_symmetry": 16, "strongest_line_cm-1": 433, "strongest_line_percent_of_area": 26, "strongest_line_efficiency_1e-9_per_cm_per_sr": 100, "total_efficiency_1e-9_per_cm_per_sr": 380, "lines": [{"frequency_cm-1": 50, "symmetry": "E", "area_percent_of_strongest": null, "kinetic_energy_and_motion": "Sb 63%, O 28%"}, {"frequency_cm-1": 85, "symmetry": "E", "area_percent_of_strongest": 16, "kinetic_energy_and_motion": "Ba 65%, Sb 23%"}, {"frequency_cm-1": 110, "symmetry": "E", "area_percent_of_strongest": 8, "kinetic_energy_and_motion": "O 72%; bends Al₂O₇ groups"}, {"frequency_cm-1": 123, "symmetry": "A1", "area_percent_of_strongest": 48, "kinetic_energy_and_motion": "Sb 84%, O 15%"}, {"frequency_cm-1": 211, "symmetry": "A1", "area_percent_of_strongest": 4, "kinetic_energy_and_motion": "O 96%; bends Al₂O₇ groups"}, {"frequency_cm-1": 222, "symmetry": "E", "area_percent_of_strongest": 6, "kinetic_energy_and_motion": "O 75%, Sb 16%; bends Al₂O₇ groups"}, {"frequency_cm-1": 253, "symmetry": "E", "area_percent_of_strongest": 25, "kinetic_energy_and_motion": "O 87%; bends Al₂O₇ groups"}, {"frequency_cm-1": 356, "symmetry": "E", "area_percent_of_strongest": "<1", "kinetic_energy_and_motion": "O 61%, Al 32%; bends Al₂O₇ groups"}, {"frequency_cm-1": 378, "symmetry": "E", "area_percent_of_strongest": 8, "kinetic_energy_and_motion": "O 69%, Al 28%; bends Al₂O₇ groups"}, {"frequency_cm-1": 433, "symmetry": "A1", "area_percent_of_strongest": 100, "kinetic_energy_and_motion": "Al 48%, O 48%; stretches Al–O symmetrically"}, {"frequency_cm-1": 546, "symmetry": "E", "area_percent_of_strongest": 29, "kinetic_energy_and_motion": "O 70%, Al 20%; bends Al₂O₇ groups"}, {"frequency_cm-1": 557, "symmetry": "E", "area_percent_of_strongest": 26, "kinetic_energy_and_motion": "O 72%, Al 18%; stretches Sb–O"}, {"frequency_cm-1": 678, "symmetry": "A1", "area_percent_of_strongest": 70, "kinetic_energy_and_motion": "O 53%, Al 42%"}, {"frequency_cm-1": 723, "symmetry": "E", "area_percent_of_strongest": 2, "kinetic_energy_and_motion": "O 68%, Al 32%; stretches Al–O antisymmetrically"}, {"frequency_cm-1": 724, "symmetry": "E", "area_percent_of_strongest": "<1", "kinetic_energy_and_motion": "O 68%, Al 32%; stretches Al–O antisymmetrically"}, {"frequency_cm-1": 785, "symmetry": "A1", "area_percent_of_strongest": 35, "kinetic_energy_and_motion": "O 88%; stretches Al–O symmetrically"}], "optical_modes_by_where_symmetry_allows_them": {"Raman": "5A1", "infrared": "6A2", "Raman and infrared": "11E"}, "mean_electronic_permittivity": 3.26}, "ground_state": {"method": "r²SCAN", "program": "dft", "energy_above_hull_meV_per_atom": 2, "magnetic_order": "none"}, "notes_on_the_results": {"notes": ["Its lines under 50 cm⁻¹ aren't counted among the strongest, in the shares or in the efficiencies. They lie close to the laser's own line, and their areas go nearly as the inverse square of an unsure frequency. As calculated, and in percent of the strongest line above 50 cm⁻¹, the area is 86 at 50 cm⁻¹.", "The line at 678 cm⁻¹ is 70% as strong as the strongest, so the calculation's error could make them change places.", "In the vibration at 433 cm⁻¹, with the largest move of an atom taken as 0.1 Å, the first-order changes of length include +0.02 to +0.10 Å for Al–O (1.72 to 1.77 Å long, and changing most at 1.72), +0.02 Å for Sb–O (1.96 Å long) and −0.06 Å for Ba–O (2.79 Å long).", "For the three strongest lines above 50 cm⁻¹, the sites with at least 15% of the kinetic energy are: Al (48%) and O2 (48%) in the A1 line at 433 cm⁻¹; O2 (53%) and Al (42%) in the A1 line at 678 cm⁻¹; Sb (84%) and O2 (15%) in the A1 line at 123 cm⁻¹. An element's sites are numbered in the structure's order.", "Polar modes are given at their transverse frequencies, with only the Raman area that is scattered within about 15 cm⁻¹ of those. Their longitudinal and oblique waves scatter at other frequencies, up to 1019 cm⁻¹, and are left out of the lines, the total and the shares.", "A separate calculation of its harmonic spectrum, by frozen waves, found no imaginary mode at its own wavevectors."]}, "run_times": {"this_property": ["r²SCAN DFPT Γ-point phonons, permittivity and Born charges with their ground state (12 atoms, 49 k-points, further k-points of its own for the field's response): 14 s on 16 vCPUs (AMD EPYC).", "r²SCAN DFPT Raman tensors and χ⁽²⁾ with their ground state (12 atoms, 3×3×3 k-mesh, 4×4×4 k-mesh for the density and further k-points of its own for the field's response): 31 s on 16 vCPUs (AMD EPYC).", "Together these used 12 vCPU-minutes."]}}